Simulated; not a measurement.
{"formula": "Ca5(PO4)3F", "space_group": "P6_3/m", "property": "the elastic constants, and the bulk, shear and Young's moduli, in a hybrid", "method": {"name": "small strains in a hybrid, starting from the crystal as relaxed in r²SCAN0", "program": "dft", "run_in": "r²SCAN0", "as_run": ["The DFT code strained the relaxed crystal in r²SCAN0. Its stresses are corrected for a coarse k-mesh by runs of r²SCAN."], "in_general": "The crystal is strained slightly along each independent direction, in the hybrid that relaxed it and its own magnetic order. Each cell's atoms are relaxed on a coarse k-mesh, and r²SCAN's change of stress on a fine one corrects for that, except in a magnetic or correlated insulator, or where a strain nearly closes r²SCAN's gap. The moduli are Hill's means at 0 K. The DFT code relaxes the crystal and each strained cell's atoms, and gives the stresses. Our own scripts combine them and fit the constants."}, "notes": ["The DFT code strained the relaxed crystal in r²SCAN0. Its stresses are corrected for a coarse k-mesh by runs of r²SCAN."], "values": {"bulk_modulus_in_GPa": 98, "shear_modulus_in_GPa": 47, "Young's_modulus_in_GPa": 122}, "structure": {"cell": {"a": 9.328, "c": 6.842}, "sites": [["Ca", "4f", "1/3", "2/3", 0.0012], ["Ca", "6h", 0.0055, 0.248, 0.25], ["P", "6h", 0.3987, 0.3685, 0.25], ["O", "6h", 0.1569, 0.6723, 0.25], ["O", "6h", 0.5336, 0.1222, 0.25], ["O", "12i", 0.0852, 0.3416, 0.5702], ["F", "2a", 0, 0, 0.25]], "relaxed_in": "r²SCAN0", "starting_structure": "a measured one from the Crystallography Open Database"}, "notes_on_the_results": {"notes": ["Elastic constants in GPa (atoms relaxed under strains of about 1%, x along a and y in the plane of a and b): C₁₁ = 158, C₁₂ = 50.1, C₁₃ = 68.8, C₃₃ = 201, C₄₄ = 38.0.", "A polycrystal, by Hill's mean: bulk modulus 98.0 GPa, shear modulus 47.2 GPa, Young's modulus 122 GPa, Poisson's ratio 0.29.", "Held at the hybrid's lattice and not its own, and with its atoms relaxed, r²SCAN gives a bulk modulus of 101 GPa and a shear modulus of 45.3 GPa."]}, "run_times": {"this_calculation": ["r²SCAN relaxation in a fixed cell for the elastic constants, 5 runs (42 atoms, 80 k-points): from 17 s (5 steps) to 73 s (6 steps) on 16 vCPUs (AMD EPYC), summing to 3.5 min.", "r²SCAN0 relaxation in a fixed cell for the elastic constants, 4 runs (42 atoms, 2×2×2 k-mesh): from 19 s (3 steps) to 73 s (5 steps) on 16 vCPUs, summing to 2.5 min.", "r²SCAN single point for the elastic constants, 4 runs (42 atoms, 2×2×2 k-mesh): 7 to 11 s each on 4 vCPUs (AMD EPYC), summing to 37 s.", "r²SCAN single point for the elastic constants, 4 runs (42 atoms, 80 k-points): 8 to 32 s each on 16 vCPUs (AMD EPYC), summing to 65 s.", "Together these used 1.9 vCPU-hours."]}}